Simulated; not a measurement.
{"formula": "Li4Mn2Ti3V3O16", "space_group": "P1", "property": "altermagnetism and spin splitting", "method": {"name": "r²SCAN+U (U = 1.7 eV on Mn, 1.4 eV on Ti and 1 eV on V)", "program": "dft", "known_error": "Its classing of a given order agreed with a second analysis for all 137 antiferromagnets in our tests, so it is as sure as the calculated order and structure."}, "notes": ["The remaining notes are on the crystal's structure and ground state.", "In our tests on oxides, the gap in r²SCAN with a U missed measured ones by 0.5 eV on average, and was about as often too wide as too narrow.", "r²SCAN+U can choose the wrong magnetic order, or give one to a crystal that really has none."], "structure": {"cell": {"a": 5.887, "b": 5.879, "c": 9.816, "alpha": 90.22, "beta": 90.18, "gamma": 120.17}, "sites": [["Li", "1a", 0, 0, 0], ["Li", "1a", 0.0092, -0.0102, 0.5026], ["Li", "1a", 0.3372, 0.6472, 0.1016], ["Li", "1a", 0.6706, 0.3162, 0.6005], ["Mn", "1a", 0.3502, 0.6736, 0.5016], ["Mn", "1a", 0.6885, 0.3334, 0.0008], ["Ti", "1a", 0.2087, 0.8589, 0.7917], ["Ti", "1a", 0.3537, 0.13, 0.2734], ["Ti", "1a", 0.82, 0.6536, 0.2805], ["V", "1a", 0.1472, 0.3297, 0.7785], ["V", "1a", 0.6695, 0.7961, 0.7793], ["V", "1a", 0.8741, 0.1867, 0.2911], ["O", "1a", 0.0125, -0.0038, 0.1827], ["O", "1a", 0.0099, 0.9872, 0.6851], ["O", "1a", 0.0412, 0.4901, 0.6691], ["O", "1a", 0.1539, 0.3081, 0.395], ["O", "1a", 0.1639, 0.8386, 0.3917], ["O", "1a", 0.3223, 0.1637, 0.8922], ["O", "1a", 0.3384, 0.6555, 0.8912], ["O", "1a", 0.4874, 0.9584, 0.6689], ["O", "1a", 0.5059, 0.5175, 0.6707], ["O", "1a", 0.5178, 0.47, 0.1719], ["O", "1a", 0.5319, 0.0163, 0.1713], ["O", "1a", 0.6726, 0.3268, 0.3897], ["O", "1a", 0.7002, 0.8416, 0.3917], ["O", "1a", 0.8402, 0.1366, 0.8849], ["O", "1a", 0.8635, 0.6857, 0.8917], ["O", "1a", 0.9767, 0.4789, 0.1714]], "relaxed_in": "r²SCAN+U (U = 1.7 eV on Mn, 1.4 eV on Ti and 1 eV on V)", "starting_structure": "a calculated one from the Materials Project"}, "values": {"is_altermagnet": false, "largest_spin_moment_within_a_sphere_μB": 4.14}, "ground_state": {"method": "r²SCAN+U", "program": "dft", "energy_above_hull_meV_per_atom": 46, "magnetic_order": "antiferromagnetic"}, "notes_on_the_results": {"notes": ["In the calculated order, spins are parallel out to 2.92 Å, and opposed in all of the V1–V2 pairs at 2.98 Å and in none of the Mn1–V2 pairs at 3.17 Å. An element's sites are numbered as they come in the structure. The real crystal's pattern can be another.", "It isn't an altermagnet, since a translation takes one spin's atoms to the other's, which makes the two spins' bands the same at every k-point. None of the orders that were searched is one."]}}